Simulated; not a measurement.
{"reaction": "[Ag(C₂H₇NO)(H₂O)]⁺ ⇌ [Ag(C₂H₇NO)(OH)] + H⁺", "what": "Loss of a proton from Ag(I) with 1 × ethanolamine, at a net charge of +1", "ligand": {"name": "ethanolamine", "as_a_neutral_molecule": "C₂H₇NO", "SMILES_without_its_movable_protons,_and_with_its_donors_numbered": "[NH2:1]CC[O-:2]"}, "about": "An equilibrium in water at 25 °C and infinite dilution, of the sort that decides what wet etches, cleans and polishes dissolve and keep in solution. A complex here has one central atom, and is given in its lowest form found, with whatever number of bound waters that has. Ions and ligands are crossed to fill series, so many of these species would really precipitate, polymerise or react further, or form too slowly to be seen, and none of that is considered.", "series": ["Loss of a proton from M(I) with 1 × ethanolamine, at a net charge of +1", "Loss of a proton from Ag(I) with 1 × L, at a net charge of +1", "Loss of a proton from Ag(I) with n × ethanolamine, at a net charge of +1", "Loss of a proton from Ag(I) with 1 × ethanolamine, at a net charge of q"], "method": {"solvent": "There are two models of the water, both inside a continuum. The fuller one gives each solute 12 explicit outer waters, beyond any that are bound to its centre. The other has no outer waters. The continuum has no hydrogen bonds, and hydrates small or highly charged ions too weakly, so without outer waters a reaction that neutralises charge is often too favourable by many powers of ten.", "structures": "The learned potential OrbMol-v2, with a cheap continuum and corrections from DFT, searched the number of bound waters, the donors, the protons' places, the shape and the conformation. The lowest forms were then relaxed in B3LYP-D4 by PySCF, in C-PCM water with SMD's radii, with def2-SVP on H to F, def2-TZVP on heavier atoms (less the main groups' f functions), and diffuse functions on N, chalcogens and halogens. They were ranked by their free energy in ωB97M-V, the main method, less 8 kJ/mol for each bound water, which is our estimate of its gain from outer waters. The lowest was given outer waters, as were any close second and any likely form with one or two more bound waters, which may last only among outer ones. The lowest of those was then taken, by that method and the potential's vibrations, or by DFT's own where those were in doubt. It's used in every method. The model with no outer waters uses the form from which that cluster was begun, which needn't be its own lowest. Except under its clusters, a species is described below as it is with no outer waters.", "outer_waters": "The learned potential searched about 250 arrangements of the outer waters on that form, and B3LYP-D4 relaxed the whole of the likeliest cluster in which the solute keeps its protons and ligands. Its vibrations are from one-sided differences of DFT's forces, less the potential's estimate of their anharmonic error. A solute X has the chemical potential of X(H₂O)₁₂, less that of (H₂O)₁₂ at a twelfth of the liquid's concentration. One minimum so stands for the liquid's many arrangements. Bound waters may come off as it relaxes, which leaves more than 12 outer ones, and those further ones are subtracted at water's own chemical potential. The solute's conformation isn't searched again among the waters, so it may keep an inner hydrogen bond that they would really open. A free ligand, or an ion with only water's ligands, usually has the mean of two or three independent searches. Any CCSD(T) value with outer waters is ωB97M-V's, plus what CCSD(T) changes in the reaction without them, in which each proton is for this counted as H₃O⁺ less H₂O. There is none if a species has another form among the waters.", "free_energies": "All methods share the terms for nuclear motion: a rigid rotor with B3LYP-D4's unscaled harmonic vibrations, from differences of its forces, with Grimme's free-rotor entropy for modes under about 100 cm⁻¹. Small imaginary wavenumbers, which waters' nearly free turns often give, count as real. The terms include the spin's multiplicity and the symmetry number, which for a complex and its clusters is that of its donors on the nearest ideal polyhedron, halved if it's chiral and its ligand isn't. A linear complex has the whole molecule's, if that is larger. Other forms, conformers and orbital degeneracy aren't counted. Solutes are at 1 mol/L, and water is the pure liquid.", "energies": "Final energies are single points by PySCF, in the def2-TZVPD basis with density fitting, in SMD's continuum of water at 25 °C, with SMD18's radii for Br and I and at least 2 Å for each metal. Elements past Kr have def2's scalar-relativistic core potentials, and there is no other relativity, no spin–orbit coupling and no counterpoise correction. The second continuum is C-PCM, with 1.2 times the van der Waals radii (1.32 Å for H, and at least 2.4 Å for metals) and no surface tensions. The values in a vacuum are on the same structures. There most ions with two or more negative charges don't bind their last electrons, which only the basis holds in. CCSD(T) is a composite estimate of its basis limit in a vacuum, with ωB97M-V's solvation energy added: Hartree–Fock in quadruple zeta, MP2's correlation extrapolated from triple and quadruple zeta (both by PySCF), and Psi4's DLPNO-CCSD(T) less its local MP2 in triple zeta, with its normal cut-offs, but for a tight one on pairs and looser ones on triples. The bases are jun-cc-pV(n+d)Z for H, B to F and Al to Cl, cc-pwCVnZ for the d block, and aug-cc-pwCVnZ less its highest diffuse shell for the heavier p block, with core potentials from Cu on. The d block's outer cores and the heavier p block's d shells are correlated, and other cores are frozen. On 14 small reactions of ours, the local approximation was 0.014 eV (0.6% of their mean size) from canonical CCSD(T) on average, and at most 0.04 eV (3%), and bound every complex a little too weakly.", "water": "With outer waters, a water molecule's chemical potential is the step from (H₂O)₁₂ to (H₂O)₁₃, by the means of about 16 searches of each. Without them, it's that of one molecule in the continuum, at 55.34 mol/L.", "protons": "With outer waters, the proton's chemical potential is calculated, as the step from (H₂O)₁₂ to H⁺(H₂O)₁₂. Without them it isn't calculated: its hydration free energy is −1112.5 kJ/mol, which Tissandier and colleagues derived from measurements (as given by Kelly, Cramer and Truhlar, J. Phys. Chem. B 111, 408).", "properties": "Charges, spins and Wiberg's bond orders are of ωB97M-V's orbitals in SMD, in intrinsic atomic orbitals that are built on the free atoms' Hartree–Fock orbitals. The frontier levels are that calculation's too, where the lowest empty one is often a diffuse state, and the dipole is about the centre of mass.", "tests": "Of 464 species that were searched again with twice the starts, 13 came out over 14 kJ/mol lower with outer waters, which is 2.5 powers of ten in a constant, and 13 as much higher. The largest fall was 25 kJ/mol. Of 925 searches of outer waters on ions that had several, 1 ended over 25 kJ/mol above their middle one, or the lower of two. Such a stray is left out, but wouldn't be noticed in a complex with a ligand, which nearly always has only one. In 189 reactions with no outer waters, ωB97M-V/def2-QZVPPD was 2.9 kJ/mol from the main method on average (4.2% of their free energies' mean size). In 189 reactions with no outer waters, ωB97M-V by Psi4 was 0.9 kJ/mol from the main method on average (1.3% of their free energies' mean size).", "runs": "The runs below include those on rival forms, whose warnings needn't apply to the forms that are used."}, "results": [{"model": "with 12 outer waters", "equation": "[Ag(C₂H₇NO)(H₂O)]⁺ ⇌ [Ag(C₂H₇NO)(OH)] + H⁺", "known_error": "Against 183 pKa values of complexes and oxoacids that were measured, or follow from measured constants, ωB97M-V's values with 12 outer waters were 1.6 powers of ten off on average (26% of their mean size), with a mean error of −0.3. The other methods' average misses were: PBE0-D3(BJ) 2.2, r²SCAN-D4 2.6, CCSD(T) 2.1 (on 81). Between like-charged cases that differ only in the ion or the ligand, the 1548 changes were off by 55% of their measured mean size, and 90% of the 1221 of a power of ten or more had the right sign. Within one oxidation state, the 563 changes were off by 80% of their measured mean size, and 85% of the 362 of a power of ten or more had the right sign. The check of ωB97M-V, whose marks were 2 powers of ten, 50% and 85%, was missed. For the 50 with this case's charges, the mean error was −0.1, with a standard deviation of 2.5. For the 2 with this ion, the mean error was −0.2. Too few have this ligand to give an error for those.", "scatter": "Independent searches of one solute's outer waters scatter by about 6 kJ/mol, which here is a standard deviation of about 1.4 in the value.", "pKa": {"ωB97M-V": 11.8, "PBE0-D3(BJ)": 9.5, "r²SCAN-D4": 9.5}, "agreement": "The 3 methods agree in sign, and span 2.3, or 19% of ωB97M-V's value. They share the structures and the model of the water, whose errors aren't in that spread."}, {"model": "with no outer waters", "equation": "[Ag(C₂H₇NO)(H₂O)]⁺ ⇌ [Ag(C₂H₇NO)(OH)] + H⁺", "known_error": "Against 184 pKa values of complexes and oxoacids that were measured, or follow from measured constants, ωB97M-V's values with no outer waters were 3.7 powers of ten off on average (61% of their mean size), with a mean error of −1.6. The other methods' average misses were: PBE0-D3(BJ) 3.7, r²SCAN-D4 3.6, LC-ωPBE-D3(BJ) 3.8, CCSD(T) 4.3 (on 98). Between like-charged cases that differ only in the ion or the ligand, the 1583 changes were off by 91% of their measured mean size, and 87% of the 1256 of a power of ten or more had the right sign. Within one oxidation state, the 564 changes were off by 118% of their measured mean size, and 85% of the 363 of a power of ten or more had the right sign. The check of ωB97M-V, whose marks were 2 powers of ten, 50% and 85%, was missed. For the 50 with this case's charges, the mean error was −2.6, with a standard deviation of 3.1. For the 2 with this ion, the mean error was −2.1. Too few have this ligand to give an error for those.", "pKa": {"ωB97M-V": 10.3, "PBE0-D3(BJ)": 11.8, "r²SCAN-D4": 9.7, "LC-ωPBE-D3(BJ)": 12.6, "CCSD(T)": 10.7}, "agreement": "The 5 methods agree in sign, and span 2.9, or 28% of ωB97M-V's value. They share the structures and the model of the water, whose errors aren't in that spread.", "in_another_continuum": {"ωB97M-V in C-PCM": 11.0}}], "free_energy's_parts_kJ_per_mol": {"ωB97M-V energy in a vacuum": 1086.4, "ωB97M-V SMD solvation": 133.6, "the protons' cited hydration": -1112.5, "B3LYP-D4 nuclear motion, with spin and symmetry": -48.5, "total with no outer waters": 58.9, "ωB97M-V change to the model with outer waters": 8.7, "total with 12 outer waters": 67.6}, "second_search": {"about": "The species were searched again, with twice the starts and other random numbers, and their outer waters once more. The record's other values are the first search's.", "equation": "[Ag(C₂H₇NO)(H₂O)]⁺ ⇌ [Ag(C₂H₇NO)(OH)] + H⁺", "ωB97M-V's pKa": {"with 12 outer waters": 9.3, "with no outer waters": 10.1}, "ωB97M-V_free_energy_above_the_first_search's_form_with_no_outer_waters_kJ_per_mol": {"[Ag(C₂H₇NO)(H₂O)]⁺": 1.8, "[Ag(C₂H₇NO)(OH)]": 0.8}}, "species": [{"species": "[Ag(C₂H₇NO)(H₂O)]⁺", "spin": "singlet", "coordination_number": 3, "shape": "distorted T-shaped", "opposite_each_other": ["H₂O and amine N of C₂H₇NO"], "bonds_to_the_centre": [{"donor": "amine N of C₂H₇NO", "B3LYP-D4_lengths_Å": [2.171], "ωB97M-V_bond_orders": [0.28]}, {"donor": "alcohol OH of C₂H₇NO", "B3LYP-D4_lengths_Å": [2.736], "ωB97M-V_bond_orders": [0.04]}, {"donor": "H₂O", "B3LYP-D4_lengths_Å": [2.201], "ωB97M-V_bond_orders": [0.17]}], "ωB97M-V_charges_e": {"Ag": 0.71, "C₂H₇NO": 0.19, "H₂O": 0.1}, "the_ligands'_movable_protons_are_on": {"alcohol O, bound to the centre": 1}, "most_positive_proton": {"on": "O", "ωB97M-V_charge_e": 0.437, "B3LYP-D4_bond_length_Å": 0.972}, "ωB97M-V_levels_eV": {"highest filled": -9.568, "lowest empty": 0.45}, "ωB97M-V_dipole_D": 1.2, "ωB97M-V_SMD_solvation_energy_kJ_per_mol": -253.5, "CCSD_T1_diagnostic": 0.0113, "B3LYP-D4_zero_point_energy_kJ_per_mol": 326.1, "symmetry_number": 1, "searched": {"relaxations by the learned potential": 352, "constitutions ranked by DFT": 32, "forms that DFT began to relax": 13}, "other_forms": [{"form": "[Ag(C₂H₇NO)(H₂O)₂]⁺", "spin": "singlet", "shape": "T-shaped", "donors": {"amine N of C₂H₇NO": 1, "H₂O": 2}, "the_ligands'_movable_protons_are_on": {"alcohol O": 1}, "free_energy_above_it_with_no_outer_waters_kJ_per_mol": {"ωB97M-V": 9.5, "PBE0-D3(BJ)": 7.6, "r²SCAN-D4": 6.0, "LC-ωPBE-D3(BJ)": 11.5}}, {"form": "[Ag(C₂H₇NO)(H₂O)]⁺", "spin": "singlet", "shape": "linear", "donors": {"amine N of C₂H₇NO": 1, "H₂O": 1}, "the_ligands'_movable_protons_are_on": {"alcohol O": 1}, "free_energy_above_it_with_no_outer_waters_kJ_per_mol": {"ωB97M-V": 3.1, "PBE0-D3(BJ)": 0.8, "r²SCAN-D4": 2.5, "LC-ωPBE-D3(BJ)": 2.0}}], "B3LYP-D4_harmonic_wavenumbers_cm⁻¹": "22 60 65 94 110 198 240 298 328 410 448 479 568 613 872 888 1008 1030 1075 1110 1168 1239 1292 1328 1394 1440 1452 1470 1578 1585 3024 3052 3078 3115 3480 3546 3744 3799 3817", "B3LYP-D4_atoms_Å": "Ag 0.000 0.000 0.000; N -0.045 -2.136 -0.389; C 0.640 -2.954 0.639; C 0.190 -2.599 2.043; O 0.607 -1.266 2.348; H -1.024 -2.427 -0.467; H 0.372 -2.313 -1.306; H 1.723 -2.785 0.543; H 0.447 -4.026 0.469; H -0.908 -2.683 2.123; H 0.642 -3.316 2.751; O -0.050 2.188 0.241; H 0.097 2.668 -0.591; H 0.141 -0.958 3.140; H 0.638 2.510 0.847", "forms_compared_with_outer_waters": {"about": "Each is from its own search, and as DFT left it. Their free energies are by ωB97M-V and the learned potential's vibrations, and are unsure by about 10 kJ/mol. ", "forms": [{"form": "[Ag(C₂H₇NO)(H₂O)]⁺", "spin": "singlet", "shape": "linear", "donors": {"amine N of C₂H₇NO": 1, "H₂O": 1}, "the_ligands'_movable_protons_are_on": {"alcohol O": 1}, "free_energy_kJ_per_mol": 0}, {"form": "[Ag(C₂H₇NO)(H₂O)₂]⁺", "spin": "singlet", "shape": "T-shaped", "donors": {"amine N of C₂H₇NO": 1, "H₂O": 2}, "the_ligands'_movable_protons_are_on": {"alcohol O": 1}, "free_energy_kJ_per_mol": 15}]}, "its_clusters_with_outer_waters": [{"its_form_in_this_cluster": {"form": "[Ag(C₂H₇NO)(H₂O)]⁺", "spin": "singlet", "shape": "linear", "donors": {"amine N of C₂H₇NO": 1, "H₂O": 1}, "the_ligands'_movable_protons_are_on": {"alcohol O": 1}}, "hydrogen_bonds_given_to_the_outer_waters": 5, "hydrogen_bonds_taken_from_them": 2, "ωB97M-V_charge_on_them_e": 0.21, "B3LYP-D4_bonds_to_the_centre_Å": {"amine N of C₂H₇NO": [2.144], "H₂O": [2.18]}, "ωB97M-V_chemical_potential_less_that_with_no_outer_waters_kJ_per_mol": -2.8}], "the_first_cluster's_B3LYP-D4_atoms_Å": "Ag 0.000 0.000 0.000; N -0.610 -1.964 -0.605; C 0.048 -3.153 -0.029; C 0.050 -3.174 1.493; O 0.950 -2.225 2.061; H -1.627 -2.005 -0.463; H -0.459 -1.956 -1.619; H 1.086 -3.188 -0.394; H -0.458 -4.069 -0.380; H -0.969 -3.001 1.878; H 0.363 -4.180 1.817; O 0.552 2.051 0.495; H 0.839 2.484 -0.360; H 0.461 -1.475 2.485; H 1.351 1.987 1.088; O -0.174 -0.096 3.274; H 0.371 0.658 3.001; H -1.099 0.142 3.009; O -3.574 -1.335 -0.465; H -3.360 -0.442 -0.823; H -4.083 -1.767 -1.166; O 0.637 -1.167 -3.239; H 1.482 -1.028 -2.739; H 0.905 -1.422 -4.134; O -0.636 1.294 -3.118; H -1.414 1.208 -2.522; H -0.223 0.400 -3.162; O 1.130 2.962 -1.930; H 0.477 2.384 -2.412; H 0.858 3.873 -2.118; O 2.928 -0.675 -1.829; H 2.940 -0.798 -0.845; H 3.673 -1.201 -2.155; O 3.027 -0.935 0.894; H 2.296 -1.486 1.273; H 3.870 -1.378 1.153; O -2.862 1.195 -1.413; H -2.648 1.768 -0.636; H -3.607 1.630 -1.855; O 2.731 1.559 1.952; H 2.880 0.631 1.630; H 2.618 1.485 2.911; O -2.107 2.614 0.816; H -2.360 3.537 0.971; H -1.121 2.591 0.803; O -2.716 0.529 2.507; H -2.592 1.328 1.942; H -3.260 0.827 3.252; O 5.445 -2.100 1.552; H 5.711 -1.916 2.467; H 5.429 -3.069 1.496"}, {"species": "[Ag(C₂H₇NO)(OH)]", "spin": "singlet", "coordination_number": 2, "shape": "linear", "opposite_each_other": ["OH and amine N of C₂H₇NO"], "bonds_to_the_centre": [{"donor": "amine N of C₂H₇NO", "B3LYP-D4_lengths_Å": [2.143], "ωB97M-V_bond_orders": [0.28]}, {"donor": "OH", "B3LYP-D4_lengths_Å": [2.076], "ωB97M-V_bond_orders": [0.32]}], "ωB97M-V_charges_e": {"Ag": 0.63, "C₂H₇NO": 0.18, "OH": -0.8}, "the_ligands'_movable_protons_are_on": {"alcohol O": 1}, "most_positive_proton": {"on": "O", "ωB97M-V_charge_e": 0.401, "B3LYP-D4_bond_length_Å": 0.97}, "ωB97M-V_levels_eV": {"highest filled": -9.252, "lowest empty": 0.822}, "ωB97M-V_dipole_D": 12.95, "ωB97M-V_SMD_solvation_energy_kJ_per_mol": -119.9, "CCSD_T1_diagnostic": 0.0145, "B3LYP-D4_zero_point_energy_kJ_per_mol": 294.1, "symmetry_number": 1, "searched": {"relaxations by the learned potential": 176, "constitutions ranked by DFT": 22, "forms that DFT began to relax": 9}, "B3LYP-D4_harmonic_wavenumbers_cm⁻¹": "42 48 88 108 161 183 297 335 390 453 513 609 667 866 883 1014 1039 1095 1112 1184 1232 1333 1360 1387 1425 1449 1456 1578 3033 3035 3093 3116 3477 3538 3773 3800", "B3LYP-D4_atoms_Å": "Ag 0.000 0.000 0.000; N -0.670 -1.573 1.293; C -1.284 -1.175 2.580; C -2.478 -0.258 2.383; O -3.514 -0.861 1.607; H -1.335 -2.145 0.766; H 0.128 -2.186 1.477; H -1.597 -2.075 3.139; H -0.528 -0.650 3.182; H -2.858 0.052 3.371; H -2.172 0.648 1.835; O 0.608 1.554 -1.235; H -3.883 -1.607 2.104; H 1.418 1.271 -1.685", "its_clusters_with_outer_waters": [{"hydrogen_bonds_given_to_the_outer_waters": 2, "hydrogen_bonds_taken_from_them": 3, "ωB97M-V_charge_on_them_e": -0.19, "B3LYP-D4_bonds_to_the_centre_Å": {"amine N of C₂H₇NO": [2.141], "OH": [2.098]}, "ωB97M-V_chemical_potential_less_that_with_no_outer_waters_kJ_per_mol": -1.2}], "the_first_cluster's_B3LYP-D4_atoms_Å": "Ag 0.000 0.000 0.000; N 0.180 -1.401 1.609; C 0.136 -0.896 3.002; C -0.753 0.326 3.176; O -2.096 0.125 2.761; H -0.560 -2.102 1.466; H 1.052 -1.919 1.477; H -0.202 -1.704 3.674; H 1.155 -0.614 3.307; H -0.716 0.638 4.234; H -0.360 1.157 2.566; O -0.224 1.414 -1.533; H -2.566 -0.538 3.322; H 0.011 1.015 -2.384; O -2.763 2.037 -1.371; H -2.804 2.950 -1.051; H -1.777 1.831 -1.470; O 1.342 3.466 -0.918; H 0.749 2.701 -1.183; H 0.970 4.237 -1.369; O -3.476 0.115 0.425; H -3.250 0.859 -0.189; H -2.861 0.183 1.194; O -5.403 -0.771 5.960; H -5.827 -1.477 6.470; H -6.083 -0.489 5.292; O -3.790 -1.673 3.908; H -4.434 -1.493 3.177; H -4.278 -1.411 4.726; O -5.531 -1.019 1.875; H -4.917 -0.500 1.305; H -5.717 -1.840 1.360; O -7.057 0.022 3.947; H -7.936 -0.419 3.942; H -6.582 -0.333 3.161; O -5.733 -3.261 0.270; H -4.839 -3.035 -0.102; H -5.598 -4.083 0.766; O -3.292 -2.431 -0.622; H -3.313 -1.501 -0.288; H -2.686 -2.902 -0.004; O -9.573 -1.203 4.017; H -9.506 -2.170 3.989; H -10.107 -0.977 3.238; O -1.659 -3.710 1.192; H -1.180 -4.503 0.909; H -2.108 -3.955 2.043; O -2.958 -4.217 3.526; H -3.275 -3.302 3.750; H -2.347 -4.455 4.240"}], "run_times": ["a search by a learned potential (OrbMol-v2, with a cheap continuum), with single points and forces by B3LYP-D4 in C-PCM water in PySCF, 3 runs (20 to 21 atoms): 308 to 434 s each on 8 vCPUs (AMD EPYC, Intel Xeon).", "relaxation of the likeliest forms by B3LYP-D4 in C-PCM water, in PySCF, 5 runs (18 to 21 atoms): 443 to 978 s each on 8 vCPUs (AMD EPYC, Intel Xeon).", "a search by a learned potential (OrbMol-v2, with a cheap continuum), with single points by B3LYP-D4 in C-PCM water in PySCF (3 atoms): 18 s on 8 vCPUs (AMD EPYC).", "relaxation of the likeliest forms by B3LYP-D4 in C-PCM water, in PySCF (3 atoms): 17 s on 4 vCPUs (AMD EPYC).", "vibrations by B3LYP-D4 in C-PCM water, in PySCF, 3 runs (3 to 14 atoms): 5 to 274 s each on 4 vCPUs (AMD EPYC).", "def2-TZVPD single points in PySCF, in four functionals in SMD water, and in ωB97M-V also in C-PCM and a vacuum, 17 runs (3 to 21 atoms): 11 to 503 s each on 4 vCPUs (AMD EPYC).", "vibrations by B3LYP-D4 in C-PCM water, in PySCF, 6 runs (15 to 21 atoms): 102 to 405 s each on 16 vCPUs (AMD EPYC, Intel Xeon).", "a search for forms with more bound waters by a learned potential (OrbMol-v2, with a cheap continuum), with single points by B3LYP-D4 in C-PCM water in PySCF, 4 runs (20 to 21 atoms): 49 to 93 s each on 8 vCPUs (AMD EPYC, Intel Xeon).", "a search of outer waters by a learned potential (OrbMol-v2, with a cheap continuum), 11 runs (50 to 57 atoms): 526 to 1,534 s each on 32 vCPUs (AMD EPYC, Intel Xeon).", "relaxation with outer waters by B3LYP-D4 in C-PCM water, in PySCF, 11 runs (50 to 57 atoms): 595 to 1,645 s each on 16 vCPUs (AMD EPYC).", "def2-TZVPD single points in PySCF, in three functionals in SMD water, 11 runs (50 to 57 atoms): 718 to 1,316 s each on 16 vCPUs (AMD EPYC, Intel Xeon).", "vibrations with outer waters by B3LYP-D4 in C-PCM water, in PySCF, 8 runs (50 to 51 atoms): 1,184 to 1,942 s each on 32 vCPUs (AMD EPYC, Intel Xeon).", "a search by a learned potential (OrbMol-v2, with a cheap continuum), with single points and forces by B3LYP-D4 in C-PCM water in PySCF, 2 runs (20 to 21 atoms): 292 to 359 s each on 16 vCPUs (Intel Xeon)."]}